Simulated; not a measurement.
{"formula": "YNi2B6", "space_group": "Immm", "property": "relaxed structure and formation energy", "method": {"name": "r²SCAN", "program": "dft", "known_error": "On alloys and other crystals with few anions or none in our tests, it missed measured formation enthalpies by 0.05 eV per atom and volumes by 1.5% on average. Its competing phases and elements may have used any of our builds. Put on one zero, their energies agreed within 0.13 meV per atom in nine of ten, but about one magnetic run in fifty ended in another state."}, "notes": ["A learned potential took the relaxation's first steps, and DFT finished it. No distortion of lower symmetry was looked for, except any that an order of spins or orbitals brings, so the crystal may be unstable against one.", "The hull is built from a list of measured and predicted phases of these elements, in the same method. Most of those were relaxed by a learned potential and then loosely by DFT, which in a few left the potential's cell as it was.", "In our tests the cohesive energies of 22 transition metals missed by 0.4 eV per atom on average, and a compound carries its elements' errors in proportion.", "The states at the Fermi level are averaged over about 0.1 eV.", "A label such as B1 counts that element's sites, in the structure's order.", "The formation energy is relative to hcp Y (ferromagnetic in r²SCAN, unlike the real metal; the moments lower that metal by about 40 meV per Y atom), ferromagnetic fcc Ni and α-rhombohedral B.", "Our list of phases has no other structure of this formula, so none was compared."], "structure": {"cell": {"a": 3.143, "b": 6.232, "c": 8.242}, "sites": [["Y", "2a", 0, 0, 0], ["Ni", "4j", 0.5, 0, 0.3442], ["B", "4h", 0, 0.1517, 0.5], ["B", "8l", 0, 0.2376, 0.3052]], "relaxed_in": "r²SCAN", "before_relaxation": {"source": "a calculated one from the Alexandria database", "space_group": "Immm", "cell": {"a": 3.166, "b": 6.239, "c": 8.276}, "sites": [["Y", "2a", 0, 0, 0], ["Ni", "4j", 0.5, 0, 0.3441], ["B", "4h", 0, 0.1514, 0.5], ["B", "8l", 0, 0.2372, 0.3049]]}}, "values": {"formation_energy_eV_per_atom": -0.395, "energy_above_hull_meV_per_atom": 99, "cohesive_energy_eV_per_atom": 6.01, "band_gap_eV": 0.0, "states_at_fermi_level_per_eV_per_atom": 0.29, "unenhanced_sommerfeld_coefficient_mJ_per_K2_per_mol_of_atoms": 0.68, "density_g_per_cm3": 5.58, "volume_Å3_per_atom": 8.97, "magnetic_order": "none", "dimensions_of_bonding": 3, "is_polar": false, "nearest_neighbours_Å": {"B–B": 1.69, "Ni–B": 2.05, "Y–B": 2.68}, "neighbours": {"Y": "16 B (4 at 2.68, 8 at 2.78 and 4 at 2.92 Å) and 2 Y at 3.14 Å", "Ni": "10 B (2 at 2.05, 4 at 2.18 and 4 at 2.24 Å) and 1 Ni at 2.57 Å", "B1": "3 B (2 at 1.69 and 1 at 1.89 Å), 4 Ni at 2.24 Å and 2 Y at 2.68 Å", "B2": "3 B (1 at 1.69 and 2 at 1.82 Å), 3 Ni (1 at 2.05 and 2 at 2.18 Å) and 3 Y (2 at 2.78 and 1 at 2.92 Å)"}, "shortest_distances_of_other_pairs_Å": {"Y–Ni": 3.24}, "lowest_mixture_of_other_formulas": [{"formula": "Y2NiB10", "space_group": "Pbam", "share_of_atoms": 0.657, "formation_energy_eV_per_atom": -0.573, "structure_is_from": "the Materials Project"}, {"formula": "Ni4B3", "space_group": "Pnma", "share_of_atoms": 0.283, "formation_energy_eV_per_atom": -0.283, "structure_is_from": "the Materials Project"}, {"formula": "YNiB4", "space_group": "I4/mmm", "share_of_atoms": 0.061, "formation_energy_eV_per_atom": -0.631, "structure_is_from": "the Materials Project"}], "energy_above_that_mixture_meV_per_atom": 99}, "notes_on_the_results": {"notes": ["No lower state came from starting with parallel or opposed spins."]}, "run_times": {"relaxation_and_ground_state": ["The learned potential PET-OMat, first guess at the structure, which DFT may not use (9 atoms): 22 s on 4 vCPUs (Intel Xeon).", "r²SCAN single point, 8 runs (9 atoms): from 7 s (576 k-points, light settings) to 16 s (432 k-points, spin-polarised, light settings) on 4 vCPUs (Intel Xeon), summing to 89 s.", "r²SCAN single point, 4 runs (18 atoms, spin-polarised, light settings): from 7 s (288 k-points) to 10 s (216 k-points) on 16 vCPUs, summing to 34 s.", "r²SCAN relaxation (9 atoms, 576 k-points, 7 steps): 8 s on 16 vCPUs (Intel Xeon).", "r²SCAN single point with band energies (9 atoms, 640 k-points, bands at 485 k-points): 7 s on 16 vCPUs (Intel Xeon).", "Together these used 20 vCPU-minutes."]}}